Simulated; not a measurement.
{"formula": "Sr2IrGe2", "space_group": "C2/m", "property": "plasma frequency and Fermi velocity", "method": {"name": "r²SCAN", "program": "The DFT code and BoltzTraP2 26.3.1", "known_error": "In our tests on 28 metals, its plasma frequencies missed the measured ones by 13% in the median and were mostly too high, most of all in the magnets Fe and FeSn, at 1.7 and 2.6 times the measured."}, "notes": ["BoltzTraP2 interpolated the bands from 1782 irreducible k-points. The sums over the Fermi surface are at 300 K, without spin–orbit coupling. The plasma frequency is Drude's, unscreened. All electrons are taken to have one mean free path λ, which isn't calculated. Correlations that make electrons heavier are left out."], "values": {"plasma_frequency_eV": 2.77, "rms_fermi_velocity_1e5_m_per_s": 3.69, "resistivity_times_mean_free_path_1e-16_ohm_m2": 26.2, "lowest_plasma_frequency_eV": 1.66, "highest_plasma_frequency_eV": 4.13, "resistivity_times_mean_free_path_along_best_axis_1e-16_ohm_m2": 12.7, "resistivity_times_mean_free_path_along_worst_axis_1e-16_ohm_m2": 61.6}, "structure": {"cell": {"a": 11.689, "b": 4.448, "c": 10.921, "beta": 118.63}, "sites": [["Sr", "4i", 0.0034, 0, 0.1658], ["Sr", "4i", 0.1857, 0, 0.6059], ["Ir", "4i", 0.2843, 0, 0.1581], ["Ge", "4i", 0.3091, 0, 0.9341], ["Ge", "4i", 0.4973, 0, 0.6234]], "relaxed_in": "r²SCAN", "starting_structure": "a calculated one from the Alexandria database"}, "ground_state": {"method": "r²SCAN", "program": "dft", "energy_above_hull_meV_per_atom": 49, "magnetic_order": "none"}, "notes_on_the_results": {"notes": ["The plasma frequency is 4.13 eV along b, 1.80 at 9° from [101] and 1.66 at 5° from [10−1], with a root mean square of 2.77. On their own k-mesh, these sums have 0.54 states per eV and atom at the Fermi level.", "The resistivity times λ is 12.7 × 10⁻¹⁶ Ω m² along b, 51.6 along [101] and 61.6 at 5° from [10−1], with a harmonic mean of 26.2."]}, "run_times": {"this_property": ["r²SCAN single point with band energies, 7 runs (10 atoms, 200 k-points): from 12 s (bands at 88 k-points) to 43 s (bands at 1,782 k-points) on 16 vCPUs (AMD EPYC), summing to 3.1 min.", "BoltzTraP2, band interpolation and Boltzmann transport, 4 runs (10 atoms, 6 bands): from 3 s (88 irreducible k-points) to 14 s (1,782 irreducible k-points) on 4 vCPUs (AMD EPYC), summing to 26 s.", "Together these used 51 vCPU-minutes."]}}